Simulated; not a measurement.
{"formula": "Mg3(PO4)2", "space_group": "P2_1/c", "property": "relaxed structure and ground state", "method": {"name": "r²SCAN+D3", "program": "dft", "in_general": "The crystal is relaxed with density functional theory in a plane-wave PAW code, using r²SCAN+D3, with spin. That is r²SCAN, a meta-GGA functional, with the D3(BJ) correction for dispersion forces. DFT starts from a learned potential's guess (PET-MAD or PET-OMat) where that lies near the starting structure, and from the starting structure too where the guess goes far. A few collinear magnetic orders are tried wherever a moment survives, and the relaxation keeps the starting symmetry unless such an order lowers it. All this is at 0 K, for perfectly ordered crystals, without zero-point energy, spin–orbit coupling or a Hubbard U. D3 adds an attraction between pairs of atoms, whose strength goes by their elements and their numbers of neighbours. It is used with Becke–Johnson damping and without its three-body term. D4 has one, but its pair terms differ too, since they depend on charges and have other fitted numbers. In the binding between layers, chains or molecules, that difference outweighed the triples in about half of 38 crystals that we compared. For some elements the pairs' strength can change abruptly with the number of neighbours, which put steps of up to 75 meV per atom in the energies of their measured crystals as we scaled the cells. Such steps turned up with Cr, Mn, Fe, Co, Ni, Ge, Mo, Tc, Ru, Pd, In, Sn, W, Re, Tl and Pb, though seldom with some of them."}, "structure": {"cell": {"a": 5.077, "b": 8.161, "c": 8.809, "beta": 121.21}, "sites": [["Mg", "2a", 0, 0, 0], ["Mg", "4e", 0.0092, 0.143, 0.6073], ["P", "4e", 0.34, 0.6956, 0.303], ["O", "4e", 0.1859, 0.634, 0.7412], ["O", "4e", 0.1944, 0.5749, 0.1462], ["O", "4e", 0.2651, 0.645, 0.4445], ["O", "4e", 0.3129, 0.1992, 0.1214]], "relaxed_in": "r²SCAN+D3", "starting_structure": "a measured one from the Crystallography Open Database", "before_relaxation": {"space_group": "P2_1/c", "cell": {"a": 5.071, "b": 8.282, "c": 8.832, "beta": 120.93}, "sites": [["Mg", "2a", 0, 0, 0], ["Mg", "4e", 0.0175, 0.1432, 0.6095], ["P", "4e", 0.3359, 0.6946, 0.3004], ["O", "4e", 0.1878, 0.6371, 0.7408], ["O", "4e", 0.1914, 0.5759, 0.1455], ["O", "4e", 0.2599, 0.6446, 0.4411], ["O", "4e", 0.3226, 0.1995, 0.1262]]}}, "values": {"volume_Å3_per_atom": 12.01, "density_g_per_cm3": 2.8, "formation_energy_eV_per_atom": -2.882, "band_gap_eV": 6.01, "least_direct_gap_eV": 6.04, "magnetic_order": "none"}, "measured": ["Measured at 296 K: a = 5.071 Å, b = 8.282 Å, c = 8.832 Å and β = 120.93° (Hong et al., Acta Crystallographica C, 2010; COD 2017953). The relaxed volume is 1.9% smaller. In the measured cell, the relaxed fractional coordinates put every atom within 0.05 Å of its measured place."], "notes_on_the_results": {"notes": ["Relaxed Mg₃(PO₄)₂: space group P2_1/c, 26 atoms in the primitive cell, 12.01 Å³ per atom, 2.80 g/cm³", "Neighbours: Mg1 has 6 O (2 at 2.03 and 4 at 2.13 Å) [MgO₆ octahedron, angles 81 to 99°]. Mg2 has 5 O at 1.96 to 2.12 Å. P has 4 O (1 at 1.53, 2 at 1.54 and 1 at 1.55 Å). O1, O2, O3 and O4 have 1 P at 1.53 to 1.55 Å and 2 Mg at 1.96 to 2.13 Å. The shortest Mg–Mg distance is 2.98 Å.", "Formation energy: −2.882 eV per atom, from hcp Mg (space group P6_3/mmc), black P (space group Cmce; measured enthalpies usually start from red P or else from white P, which lies higher) and O₂ molecules.", "Magnetism: no moments survive from a start with parallel spins.", "Band gap (r²SCAN+D3): 6.01 eV, indirect, from a point near k = (0, 0, 0.33) to Γ. At their nearest, the two edges' k-points lie 0.28 Å⁻¹ apart. The least direct gap is 6.04 eV, at Γ. Here k is in the reciprocal axes of the conventional cell."]}, "run_times": {"this_calculation": ["r²SCAN+D3 single point, 2 runs (26 atoms): 9 s (144 k-points) and 23 s (36 k-points, spin-polarised) on 16 vCPUs (AMD EPYC).", "r²SCAN+D3 relaxation (26 atoms, 36 k-points, 6 steps): 8 s on 16 vCPUs (AMD EPYC).", "r²SCAN+D3 single point with band energies, 2 runs (26 atoms, 36 k-points): 6 s (bands at 21 k-points) and 10 s (bands at 112 k-points) on 16 vCPUs.", "s-dftd3, D3 dispersion energies at several volumes (26 atoms): 1 s on 4 vCPUs (AMD EPYC).", "Together these used 15 vCPU-minutes."]}}